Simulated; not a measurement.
{"series": "A molecule parts over two of the surface's atoms (the proton's relay: none; the surface: fluorinated monoclinic ZrO₂(001), with 7.5 bridging F per nm²; the atoms to which its halves are drawn: Zr and O)", "what_changes": "the etchant", "about": "These values are gathered from the members' own records, and the series may have further members that aren't given here. A pair of members is compared in the methods that have both. The methods disagree on it if two put it in opposite orders, each by more than any stated margin, and it's otherwise too close to tell if one is within that margin. Signs are counted likewise. A percentage is null where the mean size is within the margin. Agreement between methods doesn't show that they're right.", "quantities": [{"quantity": "the largest rise on the whole way from the reactants to the products, any desorption included, in eV", "methods_and_checks": ["Plane-wave PAW DFT on slabs in VASP 6.6.1, with no zero-point terms. A learned potential proposed the structures, r²SCAN+rVV10 converged them, and any other method is a single point on those. This sort of step hasn't been checked against measurements. Where 17 saddles from the same search were set against experiments, mostly for small molecules on silicon and metals, r²SCAN+rVV10's energy from the gas was off by 0.38 eV on average (70% of their mean size), and too low in 16. These checks, and any counts of repeated searches, are from calculations in our DFT code, another code. The quickest 26 of 28 steps that were searched afresh in both codes had the same sort of outcome, though in one a search found only a part of the path. Their r²SCAN+rVV10 barriers and other energies differed by a mean 0.018 eV (under 2%), and by at most 0.05 eV but for two reaction energies (0.13 and 0.28 eV), whose searches probably found different products. The other 2 weren't compared. RPBE has no dispersion term, so can put a state that dispersion binds, as it does a large adsorbed molecule, far too high. The methods' agreement is therefore also counted without it."], "members": [{"member": "HBr", "note": "No saddle was found.", "r²SCAN+rVV10": 0.0}, {"member": "HCl", "note": "A path with no barrier was found. The rise from the adsorbed complex is unknown."}, {"member": "HF", "note": "No saddle was found.", "r²SCAN+rVV10": 0.0}]}, {"quantity": "the reaction energy, in eV", "methods_and_checks": ["Plane-wave PAW DFT on slabs in VASP 6.6.1, with no zero-point terms. A learned potential proposed the structures, r²SCAN+rVV10 converged them, and any other method is a single point on those. This sort of step hasn't been checked against measurements. Where 17 saddles from the same search were set against experiments, mostly for small molecules on silicon and metals, r²SCAN+rVV10's energy from the gas was off by 0.38 eV on average (70% of their mean size), and too low in 16. These checks, and any counts of repeated searches, are from calculations in our DFT code, another code. The quickest 26 of 28 steps that were searched afresh in both codes had the same sort of outcome, though in one a search found only a part of the path. Their r²SCAN+rVV10 barriers and other energies differed by a mean 0.018 eV (under 2%), and by at most 0.05 eV but for two reaction energies (0.13 and 0.28 eV), whose searches probably found different products. The other 2 weren't compared. RPBE has no dispersion term, so can put a state that dispersion binds, as it does a large adsorbed molecule, far too high. The methods' agreement is therefore also counted without it."], "members": [{"member": "HBr", "note": "Its path ends as Br (on 1 Zr) + H (on 1 O).", "r²SCAN+rVV10": -1.33, "HSE06-D3(BJ)": -1.42, "rev-vdW-DF2": -1.12, "RPBE": -0.47}, {"member": "HCl", "note": "Its path ends as Cl (on 1 Zr) + H (on 1 O).", "r²SCAN+rVV10": -1.3, "HSE06-D3(BJ)": -1.32, "rev-vdW-DF2": -1.09, "RPBE": -0.47}, {"member": "HF", "note": "Its path ends as F (on 1 Zr) + H (on 1 O).", "r²SCAN+rVV10": -1.52, "HSE06-D3(BJ)": -1.41, "rev-vdW-DF2": -1.33, "RPBE": -0.87}], "agreement": {"margin": 0.03, "all methods but RPBE": {"on_each_member's_sign": {"agree": 3, "disagree": 0}, "on_each_pair's_order": {"agree": 1, "disagree": 0, "too_close_to_tell": 2}}, "all methods": {"on_each_member's_sign": {"agree": 3, "disagree": 0}, "on_each_pair's_order": {"agree": 1, "disagree": 0, "too_close_to_tell": 2}}, "HSE06-D3(BJ) against r²SCAN+rVV10": {"on_each_member's_sign": {"agree": 3, "disagree": 0}, "on_each_pair's_order": {"agree": 1, "disagree": 0, "too_close_to_tell": 2}, "mean_difference": 0.0, "mean_absolute_difference_as_percent_of_the_mean_size": 5.3, "mean_absolute_difference_in_changes_between_members_as_percent_of_their_mean_size": 90.9}, "rev-vdW-DF2 against r²SCAN+rVV10": {"on_each_member's_sign": {"agree": 3, "disagree": 0}, "on_each_pair's_order": {"agree": 2, "disagree": 0, "too_close_to_tell": 1}, "mean_difference": 0.203, "mean_absolute_difference_as_percent_of_the_mean_size": 14.7, "mean_absolute_difference_in_changes_between_members_as_percent_of_their_mean_size": 9.1}, "RPBE against r²SCAN+rVV10": {"on_each_member's_sign": {"agree": 3, "disagree": 0}, "on_each_pair's_order": {"agree": 2, "disagree": 0, "too_close_to_tell": 1}, "mean_difference": 0.78, "mean_absolute_difference_as_percent_of_the_mean_size": 56.4, "mean_absolute_difference_in_changes_between_members_as_percent_of_their_mean_size": 95.5}}}]}